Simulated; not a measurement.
{"property": "core-level binding energies and their shifts (XPS)", "surface": "hydroxylated wurtzite ZnO(0001), with 5.6 bridging OH per nm²", "species": "What this step leaves on the surface.", "step": "Co-reactant's ligand exchange, on hydroxylated wurtzite ZnO(0001), with 5.6 bridging OH per nm²: first InEt₃ binds at O–H and loses Et as C₂H₆; and in this step H₂O replaces the grafted group's Et with OH, releasing C₂H₆", "equation": "O–InEt₂* + H₂O → O–InEt(OH)* + C₂H₆", "notation": "A star marks what is bound to the surface. The atoms before a grafted atom count the surface's hydrogens that its ligands have taken, and it may be bonded to more. Et is ethyl.", "molecules": ["InEt₃, triethylindium", "H₂O, water", "C₂H₆, ethane"], "structure_from": "r²SCAN+rVV10 in our DFT code relaxed it, after a search with a learned potential. In that functional the step's energy is -1.13 eV, where a negative one is downhill. That doesn't show that the step occurs, and the product may have lower forms.", "series": ["Core levels after a step on several surfaces: first InEt₃ binds at X–H and loses Et as C₂H₆; and in this step H₂O replaces the grafted group's Et with OH, releasing C₂H₆, changing the surface", "Core levels after a step on hydroxylated wurtzite ZnO(0001), with 5.6 bridging OH per nm²: first MEt₃ binds at O–H and loses Et as C₂H₆; and in this step H₂O replaces the grafted group's Et with OH, releasing C₂H₆, changing the central atom M", "Core levels after a step on hydroxylated wurtzite ZnO(0001), with 5.6 bridging OH per nm²: first InL₃ binds at O–H and loses L as HL; and in this step H₂O replaces the grafted group's L with OH, releasing HL, changing the ligand L"], "slab": "The slab was cut from the bulk crystal, with 4 bilayers, of which the lowest 2 are held. It has one OH for every two top Zn, at places that were sought with the learned potential PET-MAD and ranked in r²SCAN+rVV10. Its back has H on half of the O, which fills its bands. Here its cell has 55 O, 48 Zn, 17 H, In and 2 C in all, on 1.08 nm², which makes 0.92 of the added species per nm². The slab is undoped, so the field of the crystal's spontaneous polarisation isn't screened by carriers.", "definition": "A binding energy is the energy that takes one electron out of that atom's core shell, with the other electrons relaxed and the nuclei held, as in the main line of an X-ray photoelectron spectrum (XPS). It counts from the clean face's vacuum level, with the substrate's own lines held where they are on the clean face, as spectra are aligned in practice. A measured spectrum counts from the sample's Fermi level, and so lies several eV lower, so it's the distances between the lines here, the substrate's included, that compare with one. A shift is this line less the other, so that a positive one is a higher binding energy. Its initial-state part is the change in the depth of the shell's Kohn–Sham level without a hole, and its final-state part is the rest, which is negative where the hole is better screened. Satellites, multiplets and vibrations are left out.", "method": "Plane-wave PAW DFT in VASP 6.6.1, in r²SCAN, HSE06 and PBEsol, all on that one structure, with a cutoff of 450 eV, real-space projectors, Gaussian smearing of 0.05 eV, the Γ point, and the Coulomb kernel cut off across the vacuum. The PAW files are O, Zn, H, In_d and C. Each energy is the difference of two self-consistent total energies, with and without the hole (ΔSCF). The hole is spherical and has no spin, and the rest of the core is frozen. The runs have no spin. The electron leaves the slab. Our own classical correction turns the thin slab, with a hole in every cell, into a thick solid with one hole. It treats the hole as a charge in a layered dielectric (after Komsa and Pasquarello, Phys. Rev. Lett. 110, 095505, 2013), whose permittivity is the slab's own answer to a field in r²SCAN. With a hole the bands' fillings are held, with few or no empty bands, so VASP's warnings of too few bands and of their order are expected. The energy is minimised until a step gains under 3 meV, or for at most 16 steps (twice, if those still gain over 30), in PBEsol from the ground state's orbitals, and then in each other functional from the last one's. That aims at the state which grows out of the ground state, though where the hole pulls an empty level down, electrons can drift into it. Charges are Bader's, from critic2, and count the hole's own. They're only a rough guide to a shift, since a hole makes its atom's basin swell, and the border between two atoms of one element moves easily. So a species' gain of Bader electrons overstates what the hole draws from the slab, most of all where its atom is bonded to the surface. A bond here is a distance within about 0.4 Å of the sum of two covalent radii.", "scale": "The calculation gives only differences, so each functional is made to match one measured line of each element, which no shift depends on: In 3d5/2 at 443.9 eV from the Fermi level in indium (as given by the X-Ray Data Booklet), with HSE06 made to match r²SCAN on InMe3 gas instead; O 1s at 539.9 eV in H2O gas (as given by Ozaki et al., 2016); C 1s at 290.84 eV in CH4 gas (as given by Wang and Chong, 2025); Zn 2p3/2 at 1021.8 eV from the Fermi level in zinc (as given by the X-Ray Data Booklet), with HSE06 made to match r²SCAN on ZnMe2 gas instead. ", "known_errors": "Our lab check was on OH, water and small molecules on oxides, half of them on TiO₂. r²SCAN missed 14 measured shifts between two lines of one element in one sample by 0.30 eV on average, or 11% of their mean size (HSE06 by 0.31 eV and PBEsol by 0.29 eV), and by 1.1 at most, and had the right sign in 14 of the 14 of 0.2 eV or more. It missed 4 distances between lines of unlike elements by 0.34 eV on average, or 0.16% (HSE06 by 0.26 eV and PBEsol by 0.53 eV), and by 0.5 at most. That met our own marks. It had no case like this one, with such a species on this sort of substrate, so these values' errors may be larger. The scale of In and Zn is set in a metallic crystal, and carries over to other materials less well. On such scales r²SCAN's binding energies of gases were off from measurements by -0.1 to +0.1 eV for Sn, -1.2 to -0.3 eV for Ti, -1.1 to -0.3 eV for Cr, +0.3 to +0.4 eV for Fe and +0.2 to +0.9 eV for Co (at most 0.3%), and no other element was tested. A distance between such a line and another element's has that error too, and shifts between like compounds should be surer. On the molecules by which we chose the PAW files, r²SCAN's shifts differed on average from those of all-electron PySCF, whose whole core relaxes, by 0.04 eV for In (2%; 3 molecules; 0.08 eV in the final-state part alone), 0.03 eV for O (2%; 8 molecules; 0.05 eV in the final-state part alone), 0.05 eV for C (1%; 10 molecules; 0.03 eV in the final-state part alone) and 0.14 eV for Zn (6%; 3 molecules; 0.29 eV in the final-state part alone). In tests on a few insulators and semiconductors, a line moved by 0.03 eV on average and 0.16 at most with the holes twice as far apart, at the same coverage (21 holes, in PBEsol); by 0.03 eV on average and 0.10 at most with a thicker slab (9 holes, in PBEsol); by 0.01 eV on average and 0.08 at most with a finer k-mesh (15 holes, in PBEsol); by 0.03 eV on average and 0.13 at most with a cutoff of 600 eV and exact projectors (9 holes, in r²SCAN). Between our thin slabs of one compound, the distance of the substrate's own lines from each other varies by up to about 0.4 eV (0.7 in SrTiO₃). No shift of a surface species from a free molecule was checked against measurements, and such a one also has the error of the face's vacuum level. The lines are for this coverage, and include the field of the species in the other cells. In three PBEsol tests outside metals, a quarter of the coverage moved a line by 0.14 to 0.37 eV, or 14 to 27% of the species' change to the vacuum level. A line also depends on its structure: bonds 0.02 Å shorter moved one molecule's Hf 4f by 0.22 eV.", "not_calculated": "The lines of 1 further sort of atom in or beside the species.", "substrate": {"about": "Its own lines are of a hole on one atom near the clean slab's middle, which is only 5 Å under its outermost atoms, moved by their initial-state shifts to the mean of that element's atoms there.", "doubt": "This polar slab has a field of its own, which tilted the inner levels by about 0.14 eV a bilayer in a PBEsol test of one ending. That lowers the top's lines against the substrate's own by roughly 0.2 eV, which isn't taken out, and can be most of a shift.", "binding_energy_eV": {"Zn 2p3/2": {"r²SCAN": 1024.07, "HSE06": 1024.06, "PBEsol": 1024.09}, "O 1s": {"r²SCAN": 533.28, "HSE06": 533.11, "PBEsol": 533.52}}, "standard_deviation_of_those_atoms'_levels_in_r²SCAN_eV": {"Zn": 0.13, "O": 0.07}, "electronic_permittivity_in_the_slab's_middle_in_r²SCAN": 4.7, "change_of_the_vacuum_level_from_the_clean_face's_in_r²SCAN_eV": 0.71}, "lines": [{"line": "In 3d5/2", "atom": "In1", "which_is": "In in C2H6InO, bonded to O and C, and to 2 O of the surface", "atoms_like_it_with_itself": 1, "bond_lengths_ang": {"O": [2.13], "C": [2.16], "surface O": [2.01, 2.16]}, "height_over_the_clean_face's_outermost_heavy_atom_ang": 1.5, "binding_energy_eV": {"r²SCAN": 447.75, "HSE06": 447.8, "PBEsol": 447.71}, "shifts": [{"from": "free InEt3's In bonded to 3 C", "eV": {"r²SCAN": -2.38, "HSE06": -2.34, "PBEsol": -2.41}, "initial-state_part_in_r²SCAN_eV": -1.38, "final-state_part_in_r²SCAN_eV": -1.0}], "in_r²SCAN": {"bader_charge_without_and_with_the_hole_e": [1.6, 1.98], "species'_gain_of_bader_electrons_with_the_hole": 0.33, "correction_for_the_hole's_images_already_included_eV": 3.33}}, {"line": "O 1s", "atom": "O2", "which_is": "O in C2H6InO, bonded to H and In, and to Zn of the surface", "atoms_like_it_with_itself": 1, "bond_lengths_ang": {"H": [0.96], "In": [2.13], "surface Zn": [2.0]}, "height_over_the_clean_face's_outermost_heavy_atom_ang": 0.6, "binding_energy_eV": {"r²SCAN": 534.65, "HSE06": 534.61, "PBEsol": 534.65}, "shifts": [{"from": "the substrate's own line", "eV": {"r²SCAN": 1.38, "HSE06": 1.5, "PBEsol": 1.13}, "initial-state_part_in_r²SCAN_eV": 0.37, "final-state_part_in_r²SCAN_eV": 1.01}, {"from": "free H2O's O bonded to 2 H", "eV": {"r²SCAN": -5.25, "HSE06": -5.29, "PBEsol": -5.25}, "initial-state_part_in_r²SCAN_eV": -1.7, "final-state_part_in_r²SCAN_eV": -3.55}], "in_r²SCAN": {"bader_charge_without_and_with_the_hole_e": [-1.29, -0.84], "species'_gain_of_bader_electrons_with_the_hole": 0.25, "correction_for_the_hole's_images_already_included_eV": 3.16}}, {"line": "C 1s", "atom": "C3", "which_is": "C in C2H6InO, bonded to 2 H, C and In", "atoms_like_it_with_itself": 1, "bond_lengths_ang": {"H": [1.09, 1.09], "C": [1.53], "In": [2.16]}, "height_over_the_clean_face's_outermost_heavy_atom_ang": 3.6, "binding_energy_eV": {"r²SCAN": 287.73, "HSE06": 287.83, "PBEsol": 287.86}, "shifts": [{"from": "free InEt3's C bonded to 2 H, C and In", "eV": {"r²SCAN": -1.54, "HSE06": -1.48, "PBEsol": -1.55}, "initial-state_part_in_r²SCAN_eV": -0.54, "final-state_part_in_r²SCAN_eV": -1.0}], "in_r²SCAN": {"bader_charge_without_and_with_the_hole_e": [-0.26, -1.14], "species'_gain_of_bader_electrons_with_the_hole": 0.28, "correction_for_the_hole's_images_already_included_eV": 3.62}}, {"line": "C 1s", "atom": "C4", "which_is": "C in C2H6InO, bonded to 3 H and C", "atoms_like_it_with_itself": 1, "bond_lengths_ang": {"H": [1.09, 1.09, 1.09], "C": [1.53]}, "height_over_the_clean_face's_outermost_heavy_atom_ang": 4.0, "binding_energy_eV": {"r²SCAN": 288.74, "HSE06": 288.8, "PBEsol": 288.74}, "shifts": [{"from": "free InEt3's C bonded to 3 H and C", "eV": {"r²SCAN": -1.51, "HSE06": -1.47, "PBEsol": -1.54}, "initial-state_part_in_r²SCAN_eV": -0.64, "final-state_part_in_r²SCAN_eV": -0.87}], "in_r²SCAN": {"bader_charge_without_and_with_the_hole_e": [0.0, -1.09], "species'_gain_of_bader_electrons_with_the_hole": 0.18, "correction_for_the_hole's_images_already_included_eV": 3.75}}, {"line": "O 1s", "atom": "O5", "which_is": "surface O bonded to H and Zn, and to In of the species", "atoms_like_it_with_itself": 1, "bond_lengths_ang": {"H": [0.97], "Zn": [1.99], "species In": [2.16]}, "hydrogen_bonds": ["donated to O, 2.23 Å from the H"], "height_over_the_clean_face's_outermost_heavy_atom_ang": 0.6, "binding_energy_eV": {"r²SCAN": 534.5, "HSE06": 534.45, "PBEsol": 534.52}, "shifts": [{"from": "the substrate's own line", "eV": {"r²SCAN": 1.23, "HSE06": 1.34, "PBEsol": 0.99}, "initial-state_part_in_r²SCAN_eV": 0.23, "final-state_part_in_r²SCAN_eV": 1.0}], "in_r²SCAN": {"bader_charge_without_and_with_the_hole_e": [-1.31, -0.82], "correction_for_the_hole's_images_already_included_eV": 3.18}}, {"line": "Zn 2p3/2", "atom": "Zn6", "which_is": "surface Zn bonded to 3 O, and to O of the species", "atoms_like_it_with_itself": 1, "bond_lengths_ang": {"O": [1.93, 1.95, 1.98], "species O": [2.0]}, "height_over_the_clean_face's_outermost_heavy_atom_ang": -1.4, "binding_energy_eV": {"r²SCAN": 1023.99, "HSE06": 1024.03, "PBEsol": 1023.96}, "shifts": [{"from": "the substrate's own line", "eV": {"r²SCAN": -0.08, "HSE06": -0.03, "PBEsol": -0.12}, "initial-state_part_in_r²SCAN_eV": -0.23, "final-state_part_in_r²SCAN_eV": 0.15}], "in_r²SCAN": {"bader_charge_without_and_with_the_hole_e": [1.28, 1.88], "correction_for_the_hole's_images_already_included_eV": 2.96}}, {"line": "O 1s", "atom": "O7", "which_is": "surface O bonded to 2 Zn, and to In of the species", "atoms_like_it_with_itself": 1, "bond_lengths_ang": {"Zn": [1.97, 2.1], "species In": [2.01]}, "height_over_the_clean_face's_outermost_heavy_atom_ang": 0.2, "binding_energy_eV": {"r²SCAN": 532.41, "HSE06": 532.32, "PBEsol": 532.64}, "shifts": [{"from": "the substrate's own line", "eV": {"r²SCAN": -0.87, "HSE06": -0.8, "PBEsol": -0.88}, "initial-state_part_in_r²SCAN_eV": -0.83, "final-state_part_in_r²SCAN_eV": -0.04}], "in_r²SCAN": {"bader_charge_without_and_with_the_hole_e": [-1.25, -0.79], "correction_for_the_hole's_images_already_included_eV": 3.15}}, {"line": "O 1s", "atom": "O8", "which_is": "surface O bonded to H and 2 Zn", "atoms_like_it_with_itself": 1, "bond_lengths_ang": {"H": [0.96], "Zn": [2.06, 2.08]}, "hydrogen_bonds": ["accepted from O, 2.23 Å from the H"], "height_over_the_clean_face's_outermost_heavy_atom_ang": 0.2, "binding_energy_eV": {"r²SCAN": 534.52, "HSE06": 534.48, "PBEsol": 534.58}, "shifts": [{"from": "the substrate's own line", "eV": {"r²SCAN": 1.25, "HSE06": 1.36, "PBEsol": 1.06}, "initial-state_part_in_r²SCAN_eV": 0.23, "final-state_part_in_r²SCAN_eV": 1.02}], "in_r²SCAN": {"bader_charge_without_and_with_the_hole_e": [-1.27, -0.81], "correction_for_the_hole's_images_already_included_eV": 3.04}}], "agreement_of_the_functionals": {"shifts_whose_sign_they_agree_on": 8, "shifts_whose_sign_they_disagree_on": 0, "other_shifts_within_0.1_eV_of_zero_in_one_or_more": 1, "their_mean_span": "0.16 eV, or 9% of the shifts' mean size"}, "clean_face's_top_atoms'_binding_energies_in_r²SCAN_eV": ["O bonded to H and 3 Zn, 0.0 Å deep: 534.63", "Zn bonded to 5 O, 1.1 Å deep: 1024.53", "Zn bonded to 4 O, 1.4 Å deep: 1024.38", "O bonded to 4 Zn, 1.7 Å deep: 533.29", "O bonded to 4 Zn, 2.1 Å deep: 533.06"], "structure": {"about": "In Å, with z along the outward normal. The atoms with lines are numbered, and the rest of the species and the slab's nearest atoms follow.", "cell_ang": [[11.174, 0.0, 0.0], [-5.587, 9.677, 0.0], [0.0, 0.0, 26.0]], "atoms": ["In1 0.00 0.00 0.00", "O2 -1.59 1.08 -0.92", "C3 -0.24 -0.21 2.13", "C4 -1.72 -0.42 2.48", "O5 -0.52 -1.89 -0.92", "Zn6 -1.11 0.97 -2.86", "O7 1.34 0.80 -1.27", "O8 0.37 -4.75 -1.31", "H -2.32 0.44 2.18", "H -2.13 -1.30 1.99", "H -1.86 -0.55 3.56", "H 0.36 -1.07 2.46", "H 0.16 0.67 2.63", "H -2.51 0.82 -0.79", "H 0.70 -5.40 -0.69", "H -0.21 -2.74 -0.57", "O -0.13 2.51 -3.51", "O -0.10 -0.58 -3.49", "Zn 1.74 -0.45 -2.73", "O -2.99 0.84 -3.45", "Zn -1.06 -2.15 -2.82", "Zn 1.60 -3.93 -2.75", "Zn -0.98 -5.31 -2.80", "Zn 1.61 2.49 -2.48", "O -4.87 1.08 -1.52", "O -0.16 -3.70 -3.59", "H -5.08 1.16 -0.59", "O 2.82 1.10 -3.41", "Zn -4.05 -0.71 -2.71", "Zn -3.90 2.46 -2.84", "O -2.88 4.13 -3.21", "Zn -2.93 0.93 -5.39", "O -5.70 2.77 -3.52", "Zn -0.13 -0.62 -5.43", "Zn -0.94 4.14 -2.82", "Zn -0.12 2.58 -5.44", "O -1.08 0.98 -6.07", "O -2.95 -2.29 -3.29"]}, "run_times": ["the ground state of a slab in VASP, in PBEsol and then r²SCAN and then HSE06, with its answer to a field (123 atoms): 2,091 s on 16 vCPUs (AMD EPYC).", "a core hole of a slab in VASP, in PBEsol and then r²SCAN and then HSE06, 8 runs (123 atoms): 1,319 to 1,804 s each on 16 vCPUs (AMD EPYC, Intel Xeon)."]}